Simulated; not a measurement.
{"formula": "Ti2Ni2IrPdAl2", "space_group": "P-4m2", "property": "relaxed structure and formation energy", "method": {"name": "r²SCAN", "program": "dft", "known_error": "On magnetic metals in our tests, it missed measured formation enthalpies by 0.08 eV per atom and volumes by 2% on average. Its competing phases and elements may have used any of our builds. Put on one zero, their energies agreed within 0.13 meV per atom in nine of ten, but about one magnetic run in fifty ended in another state."}, "notes": ["A learned potential took the relaxation's first steps, and DFT finished it. No distortion of lower symmetry was looked for, except any that an order of spins or orbitals brings, so the crystal may be unstable against one.", "The values with spin–orbit coupling rest on a further run, with no atom moved and the spins started along c. All the others leave it out.", "The hull is built from a list of measured and predicted phases of these elements, in the same method. Most of those were relaxed by a learned potential and then loosely by DFT, which in a few left the potential's cell as it was.", "In our tests the cohesive energies of 22 transition metals missed by 0.4 eV per atom on average, and a compound carries its elements' errors in proportion.", "The states at the Fermi level are averaged over about 0.1 eV.", "A label such as Ni1 counts that element's sites, in the structure's order.", "Our list of phases has no other structure of this formula, so none was compared."], "caution": "Some of these results are doubtful; see the notes after them.", "values": {"formation_energy_eV_per_atom": -0.759, "energy_above_hull_meV_per_atom": 29, "cohesive_energy_eV_per_atom": 5.39, "band_gap_eV": 0.0, "states_at_fermi_level_per_eV_per_atom": 0.68, "unenhanced_sommerfeld_coefficient_mJ_per_K2_per_mol_of_atoms": 1.6, "density_g_per_cm3": 8.59, "volume_Å3_per_atom": 13.67, "magnetic_order": "antiferromagnetic", "kind_of_order_is_decided_in_this_method": true, "net_moment_μB_per_formula_unit": 0.0, "formation_energy_with_spin_orbit_eV_per_atom": -0.756, "band_gap_with_spin_orbit_eV": 0.0, "states_at_fermi_level_with_spin_orbit_per_eV_per_atom": 0.69, "dimensions_of_bonding": 3, "is_polar": false, "nearest_neighbours_Å": {"Ti–Ir": 2.59, "Ti–Ni": 2.59, "Ni–Al": 2.6, "Pd–Al": 2.6}, "neighbours": {"Ti": "4 Ni (2 at 2.59 and 2 at 2.63 Å), 2 Ir at 2.59 Å, 2 Pd at 2.63 Å and 6 Al (4 at 3.00, 1 at 3.02 and 1 at 3.07 Å)", "Ni1": "4 Ti at 2.59 Å, 4 Al at 2.61 Å, 4 Ir at 3.00 Å and 2 Pd at 3.05 Å", "Ni2": "4 Al at 2.60 Å, 4 Ti at 2.63 Å, 4 Pd at 3.00 Å and 2 Ir at 3.05 Å", "Ir": "4 Ti at 2.59 Å, 4 Al at 2.61 Å and 6 Ni (4 at 3.00 and 2 at 3.05 Å)", "Pd": "4 Al at 2.60 Å, 4 Ti at 2.63 Å and 6 Ni (4 at 3.00 and 2 at 3.05 Å)", "Al": "4 Ni (2 at 2.60 and 2 at 2.61 Å), 2 Pd at 2.60 Å, 2 Ir at 2.61 Å and 6 Ti (4 at 3.00, 1 at 3.02 and 1 at 3.07 Å)"}, "lowest_mixture_of_other_formulas": [{"formula": "Ni2TiAl", "space_group": "Fm-3m", "share_of_atoms": 0.5, "formation_energy_eV_per_atom": -0.636, "structure_is_from": "the Materials Project"}, {"formula": "PdAl", "space_group": "P2_13", "share_of_atoms": 0.25, "formation_energy_eV_per_atom": -0.926, "structure_is_from": "the Materials Project"}, {"formula": "TiIr", "space_group": "Cmmm", "share_of_atoms": 0.25, "formation_energy_eV_per_atom": -0.957, "structure_is_from": "OQMD"}], "energy_above_that_mixture_meV_per_atom": 29}, "structure": {"cell": {"a": 4.237, "c": 6.091}, "sites": [["Ti", "2g", 0, 0.5, 0.245], ["Ni", "1a", 0, 0, 0], ["Ni", "1c", 0.5, 0.5, 0.5], ["Ir", "1b", 0.5, 0.5, 0], ["Pd", "1d", 0, 0, 0.5], ["Al", "2g", 0, 0.5, 0.7485]], "relaxed_in": "r²SCAN", "before_relaxation": {"source": "a calculated one from the Open Quantum Materials Database", "space_group": "P-4m2", "cell": {"a": 4.29, "c": 6.061}, "sites": [["Ti", "2g", 0, 0.5, 0.2451], ["Ni", "1a", 0, 0, 0], ["Ni", "1c", 0.5, 0.5, 0.5], ["Ir", "1b", 0.5, 0.5, 0], ["Pd", "1d", 0, 0, 0.5], ["Al", "2g", 0, 0.5, 0.7503]]}}, "notes_on_the_results": {"notes": ["The formation energy is relative to ω-Ti (lower in r²SCAN than its usual form), ferromagnetic fcc Ni, fcc Ir, fcc Pd (ferromagnetic in r²SCAN, unlike the real metal; the moments lower that metal by about 10 meV per Pd atom) and fcc Al.", "Only some starts reach its moments, and DFT often gives such a metal moments that the real one lacks, so this one's may not be real."]}, "run_times": {"relaxation_and_ground_state": ["The learned potential PET-OMat, first guess at the structure, which DFT may not use (8 atoms): 8 s on 4 vCPUs (AMD EPYC).", "r²SCAN single point, 11 runs: from 9 s (8 atoms, 256 k-points, light settings) to 67 s (16 atoms, 128 k-points, spin-polarised, light settings) on 4 vCPUs (AMD EPYC), summing to 5.0 min.", "r²SCAN single point, 3 runs (16 atoms, spin-polarised): from 16 s (128 k-points, light settings) to 36 s (384 k-points) on 16 vCPUs (AMD EPYC), summing to 68 s.", "r²SCAN relaxation, 4 runs: from 15 s (8 atoms, 768 k-points, 5 steps) to 77 s (16 atoms, 384 k-points, spin-polarised, 6 steps) on 16 vCPUs (AMD EPYC), summing to 2.3 min.", "r²SCAN relaxation (8 atoms, 384 k-points, 6 steps): 23 s on 4 vCPUs (AMD EPYC).", "r²SCAN single point with band energies (16 atoms, 384 k-points, bands at 299 k-points, spin-polarised): 81 s on 16 vCPUs (AMD EPYC).", "r²SCAN single point with density of states (16 atoms, 96 k-points, 768-point k-mesh for the density of states, spin-polarised): 55 s on 16 vCPUs (AMD EPYC).", "r²SCAN+SOC single point with density of states (16 atoms, 96 k-points, 768-point k-mesh for the density of states): 1.9 min on 16 vCPUs (AMD EPYC).", "Together these used 2.4 vCPU-hours."]}}